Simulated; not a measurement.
{"formula": "TaOBr3", "space_group": "C2/m", "property": "electric field gradients and quadrupole couplings", "method": {"name": "r²SCAN+rVV10", "program": "dft", "known_error": "In our tests on 74 crystals, 83 quadrupole couplings of various elements lay typically 10% from the measured ones, and within 25% four times in five, though small ones can be far off."}, "notes": ["The gradients are for atoms at rest. Vzz is the tensor's principal value of largest size. A coupling is the size of eQVzz/h, for the isotope's tabulated quadrupole moment Q (Stone, IAEA, INDC(NDS)-0833, 2021). A site's number counts its element's sites in the structure's order.", "Spin–orbit coupling is left out, which can move the gradients at and beside Ta. In our tests it moved some heavy elements' by next to nothing, and Bi's in Bi₂Se₃ by over half.", "The remaining notes are on the crystal's structure and ground state.", "The gap of a halide in r²SCAN+rVV10 is typically 25 to 35% too narrow, by our tests."], "values": {"sites": {"Ta": {"Vzz_1e21_V_per_m2": -70.2, "asymmetry": 0.13, "isotope": "181Ta", "quadrupole_coupling_size_MHz": 5379, "highest_NQR_line_MHz": 1151}, "O": {"Vzz_1e21_V_per_m2": -0.29, "asymmetry": 0.16, "isotope": "17O", "quadrupole_coupling_size_MHz": 0.177, "highest_NQR_line_MHz": 0.053}, "Br1": {"Vzz_1e21_V_per_m2": -26.9, "asymmetry": 0.25, "Vzz_axis": "along b", "isotope": "79Br", "quadrupole_coupling_size_MHz": 200, "highest_NQR_line_MHz": 101}, "Br2": {"Vzz_1e21_V_per_m2": 17.6, "asymmetry": 0.71, "Vzz_axis": "along c (towards a neighbouring Ta)", "isotope": "79Br", "quadrupole_coupling_size_MHz": 132, "highest_NQR_line_MHz": 71.0}, "Br3": {"Vzz_1e21_V_per_m2": 17.9, "asymmetry": 0.66, "Vzz_axis": "towards a neighbouring Ta", "isotope": "79Br", "quadrupole_coupling_size_MHz": 134, "highest_NQR_line_MHz": 71.7}}}, "structure": {"cell": {"a": 13.383, "b": 3.809, "c": 11.617, "beta": 119.37}, "sites": [["Ta", "4i", 0.1233, 0, 0.1949], ["O", "4i", 0.3892, 0, 0.8243], ["Br", "4i", 0.1074, 0, 0.9539], ["Br", "4i", 0.1062, 0, 0.3937], ["Br", "4i", 0.3308, 0, 0.2929]], "relaxed_in": "r²SCAN+rVV10", "starting_structure": "a calculated one from the Open Quantum Materials Database"}, "ground_state": {"method": "r²SCAN+rVV10", "program": "dft", "energy_above_hull_meV_per_atom": 0, "magnetic_order": "none"}, "notes_on_the_results": {"notes": ["By Löwdin's projections, Br1's p orbital along the axis of Vzz holds 1.91 electrons, and the two across it 1.70 each on average; Br2's p orbital along the axis of Vzz holds 1.63 electrons, and the two across it 1.80 each on average; Br3's p orbital along the axis of Vzz holds 1.63 electrons, and the two across it 1.80 each on average. These counts move charge from anions to cations, so they compare only between sites with like neighbours, and to about 0.03 electron. In our tests such counts followed large changes of a gradient, but not always those of about 10%."]}, "run_times": {"this_property": ["r²SCAN+rVV10 single point with electric field gradients (10 atoms, 160 k-points): 9 s on 16 vCPUs (Intel Xeon).", "r²SCAN+rVV10 single point (10 atoms, 160 k-points): 9 s on 16 vCPUs (AMD EPYC).", "Together these used 4.8 vCPU-minutes."]}}